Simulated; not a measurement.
{"formula": "NaAmSe2", "space_group": "R-3m", "property": "magnetic ground state among collinear orders", "method": {"name": "r²SCAN+rVV10", "program": "dft", "known_error": "On compounds of Ce, Yb and the actinides in our tests, it told rightly whether a magnet has a net moment or is an antiferromagnet in 29 of 41, and gave moments to 30 of 43 that have no magnetic order."}, "notes": ["The moments are spins alone, and a site's is that within a sphere whose radius is about 0.4 of its atom's shortest bond.", "The values with spin–orbit coupling rest on a further run, with no atom moved and the spins started along c. All the others leave it out.", "The polarisation is averaged over about 0.1 eV.", "Nearly all the compounds of Am from which the hull is built are copies of like elements' compounds, so a missing competing phase is likelier than usual.", "A partly filled 5f shell has several states in r²SCAN, and a calculation can end in one that is up to 0.1 eV per atom above the lowest, with another gap and another ranking of the magnetic orders. In our tests against measurement, r²SCAN bound trivalent americium too weakly, by about 0.8 eV for each Am atom, and tetravalent by 0.4. So it can make americium divalent where it really isn't.", "The moments on americium are the spins alone, without the orbital moment. In trivalent americium, the usual kind, the orbital moment cancels the spin, so americium may really have no moment.", "r²SCAN+rVV10 can give a metal moments that are too large, or that the real one lacks, and can choose the wrong order."], "caution": "Some of these results are doubtful; see the notes after them.", "values": {"magnetic_order": "ferromagnetic", "kind_of_order_is_decided_in_this_method": true, "net_moment_μB_per_formula_unit": 6.0, "magnetisation_T": 0.67, "site_moments_μB": {"Am": 6.0, "Se": -0.14}, "spin_polarisation_at_fermi_level_percent": 100, "whole_band_gap_of_the_insulating_spin_eV": 3.38, "with_spin_orbit": {"sizes_of_spin_moments_μB": {"Am": 5.79}, "net_spin_moment_μB_per_formula_unit": 5.85}, "without_it_on_the_same_k_points": {"sizes_of_spin_moments_μB": {"Am": 6.01}, "net_spin_moment_μB_per_formula_unit": 6.0}, "list_of_orders": [{"order": "parallel spins", "energy_meV_per_magnetic_atom": 0}, {"order": "spins opposed in none of the Am–Am pairs at 4.24 Å, all at 7.17 Å and none at 7.34 Å", "energy_meV_per_magnetic_atom": 7.5}, {"order": "spins opposed in 1/3 of the Am–Am pairs at 4.24 Å, 1/6 at 7.17 Å and 2/3 at 7.34 Å", "energy_meV_per_magnetic_atom": 54}, {"order": "spins opposed in 2/3 of the Am–Am pairs at 4.24 Å, 2/3 at 7.17 Å and 2/3 at 7.34 Å", "energy_meV_per_magnetic_atom": 79}]}, "structure": {"cell": {"a": 4.238, "c": 20.202}, "sites": [["Na", "3a", 0, 0, 0], ["Am", "3b", 0, 0, 0.5], ["Se", "6c", 0, 0, 0.245]], "relaxed_in": "r²SCAN+rVV10", "starting_structure": "a guess, made by putting other elements into another crystal's structure, with its cell estimated from like compounds, by learned potentials and a fit to DFT's volumes"}, "ground_state": {"method": "r²SCAN+rVV10", "program": "dft", "energy_above_hull_meV_per_atom": 0}, "notes_on_the_results": {"notes": ["By their coarse meshes of k-points, the list's energies can be several meV off.", "This is the lowest state found from ten collinear starts. The list's distances and energies, per Am, are from rougher runs with fewer k-points, on the structure relaxed from parallel spins. With the full k-points, and relaxed only where that promised a gain, the best other state lies 7.4 meV per Am higher. The list leaves out further states, from +79 up.", "It is a half-metal, with its gap in the minority spin. r²SCAN puts the filled 5f levels of americium too high and the empty ones too low, which can close a gap, and then makes its magnetic order and spin polarisation unreliable."]}}